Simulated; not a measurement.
{"formula": "Mg4Ag2In5", "space_group": "P2/m", "property": "surface energy and work function", "of": {"face": "(0 0 1)", "termination": "half a plane of In, with MgIn at 1.31 Å beneath it as cut"}, "method": {"name": "r²SCAN on a slab", "program": "dft", "known_error": "In our r²SCAN tests, work functions were 0.2 eV too low on average and up to 0.7 (37 faces of 16 crystals), and five elements' mean surface energies within 21% of measurement; compounds' are untested."}, "notes": ["The surface stress is rough: in our test on one face of a metal, it went from 0.8 to 1.9 N/m with the mesh and the thickness.", "The cut leaves half of one plane on each side, and a face that ends in a whole plane can have very different values.", "The cut breaks 23.9 Mg–In (3.06 to 3.12 Å) and 12.0 In–In (3.09 to 3.43 Å) bonds per nm², for the two new faces together.", "The slab is bare and stoichiometric. A learned potential (PET-OMat) chose its cut and starting positions, from which r²SCAN relaxed it. A reconstruction may have been missed, and no other thickness was tried."], "structure": {"cell": {"a": 7.763, "b": 3.23, "c": 9.59, "beta": 92.75}, "sites": [["Mg", "2m", 0.2714, 0, 0.577], ["Mg", "2m", 0.2986, 0, 0.1348], ["Ag", "2n", 0.4179, 0.5, 0.3655], ["In", "1b", 0, 0.5, 0], ["In", "2n", 0.043, 0.5, 0.329], ["In", "2n", 0.352, 0.5, 0.8615]], "relaxed_in": "r²SCAN", "starting_structure": "a calculated one from the Alexandria database", "slab": {"atoms": 44, "thickness_A": 19.2, "surface_cell": {"a": 3.23, "b": 15.53, "gamma": 90.0}}}, "values": {"surface_energy_J_per_m2": 0.65, "work_function_eV": 4.03, "tensile_surface_stress_averaged_over_directions_N_per_m": 1.7, "outer_atoms_move_out_from_slab_middle_A": {"In": -0.24}}, "ground_state": {"method": "r²SCAN", "program": "dft", "energy_above_hull_meV_per_atom": 0, "magnetic_order": "none"}, "notes_on_the_results": {"notes": ["Another cut of this face gives 0.66 J/m², as the mean of its two sides.", "Another cut of this face gives 0.65 J/m², as the mean of its two sides."]}, "run_times": {"this_property": ["The learned potential PET-OMat, first guess at the structure, which DFT may not use (11 atoms): 10 s on 4 vCPUs (Intel Xeon).", "The learned potential PET-OMat, screening and relaxations of candidate slabs, 3 runs (at most 112 atoms): from 43 s (1 face) to 6.0 min (15 faces) on 16 vCPUs, summing to 8.1 min.", "r²SCAN relaxation in a fixed cell, 8 runs (cell with vacuum): from 24 s (22 atoms, 60 k-points, 4 steps) to 1.8 min (44 atoms, 24 k-points, 4 steps) on 16 vCPUs (AMD EPYC), summing to 6.9 min.", "r²SCAN single point, 13 runs: from 18 s (11 atoms, 833 k-points) to 98 s (22 atoms, 119 k-points, cell with vacuum) on 16 vCPUs, summing to 9.4 min.", "Together these used 6.5 vCPU-hours.", "These runs were for 8 cuts of its faces together."]}}